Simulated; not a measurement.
{"material": "amorphous SiO₂/largely crystalline HfO₂ with an oxide layer of Sn, at 10.9×10¹⁴ cations/cm²", "family": "thinner and thicker dipole layers between amorphous silica and largely crystalline hafnia", "design": {"dopant": "Sn", "codopant": null, "share": 50, "cations": 12}, "added_cations_1e14_per_cm2": {"Sn": 10.88}, "method": "Learned potentials made this structure. NEP89 quenched the two films, and PET-MAD relaxed them, and then, with every mass set to 25 u, melted the middle of the stack at 5000 K, held it at 3200 K for 4.5 ps, cooled it to 1400 K in 9 ps and then to 100 K, and relaxed it. r²SCAN at 500 eV (PAW, Γ point, dipole correction) then relaxed it for up to 12 steps, towards 0.12 eV/Å. Atoms tagged 0 stayed where the potentials put them, and those tagged 2 moved as one body. The undoped stacks' and crystalline oxides' values were calculated beforehand in the DFT code, with the same PAW files. A threshold shift is the vacuum step of a blank, which is the same stack with a layer of HfO₂, less this stack's. The blank's layer has as many cations as this one. What HSE06 adds to the blank is taken from a blank with eight. No cell was tested for whether bonds still join the silica to the hafnia.", "check_against_measurements": "At this dose the method failed its check. With La, Al and Y, mean shifts from the blank were 0.37 V off, where predicting no shift gives 0.29, though the three came out in the measured order. From the stack with no layer, which wasn't the check's zero, they were 0.20 V off. The measured values were interpolated or scaled from other doses, and the other elements and quantities are unchecked at this one. No measured shift was compared for Sn.", "limits": "There is no silicon channel, gate metal or fixed charge, and the layer was put at the interface by hand. The potentials have no explicit long-range electrostatics. PET-MAD's energies favour large dipoles more than r²SCAN's do, so it probably exaggerates differences between layers. The slab's free faces can set its gap. The melt's height is fixed by an assumed volume for each oxide, which the added thickness mostly repeats.", "note": "This is one small glass. Its step scatters from glass to glass by 0.6 to 1.2 V, depending on the layer, so only the mean of many is a prediction. A state's shares are as the DFT code divides it among the atoms, and another division would give other shares.", "zero_of_the_shifts": "The blank only adds HfO₂ to HfO₂, which should shift nothing, yet its vacuum step lies 0.41 ± 0.05 V from that of the stack with no layer, for an unknown cause. So the zero of these shifts is unsure by about that much, and those from the blank were mostly more negative than the measured ones.", "threshold_shift_of_all_cells_V": {"mean": 0.073, "standard_error": 0.07, "cells": 122, "mean_from_the_stack_with_no_layer": 0.473}, "r2SCAN": {"vacuum_step_hafnia_less_silica_eV": -1.608, "slab_gap_eV": 2.787, "highest_filled_state_shares": {"Si": 0.0, "O": 0.96, "Hf": 0.03, "Sn": 0.01}, "lowest_empty_state_shares": {"Si": 0.02, "O": 0.61, "Hf": 0.03, "Sn": 0.34}, "threshold_shift_V": 0.155, "largest_force_left_eV_per_angstrom": 0.108, "dopants": {"Sn": {"effective_coordination_number": 5.23, "oxygen_bond_angstrom": 2.045, "share_of_its_oxygens_on_Si": 0.32, "share_of_its_oxygens_on_Hf": 0.48}}, "Si_O_Si_bridges": 40, "oxygens_on_one_Si": 16, "O_O_bonds": 0}, "structure_from_the_learned_potentials": {"cell_angstrom": [10.5, 10.5, 31.0], "elements": "Si O O O O Si O Si O O O O O O O O Si O O O O Si Si O Si Si Si Si O O O O O O O O O Si O O O Si Si O O O Si O Si Si Si Si O O Si O O O O O O O Si Si O O Si Si O Si O O O O O O O Hf O O O O O O Hf Hf Hf Hf Hf Hf Hf O O Hf Hf Hf Hf Hf Hf Hf Hf Hf Hf O O O O O Hf O O O Hf O O Hf O O O O O O O O O O O O O Hf O O Hf O O O O O Hf O O O O O O O O O O Sn O O Sn O Sn O O Sn Sn O Sn O O O O O O O O O Sn Sn Sn Sn Sn O Sn O O O", "tags": "000001100110010111111111100010001000000110111110011101001001010011111110221112121112121112222121111112212212211121221112221222122211222211122112111111111111111111111111111111111111", "positions_angstrom": [[9.438, 1.567, 7.457], [3.667, 6.087, 7.616], [10.252, 8.343, 5.836], [7.912, 2.169, 7.609], [0.241, 3.894, 8.738], [9.464, 9.483, 11.695], [3.765, 3.67, 19.787], [0.986, 3.529, 7.364], [6.335, 0.138, 7.371], [5.902, 6.613, 12.211], [5.851, 1.058, 11.724], [3.45, 8.221, 9.139], [4.907, 9.695, 5.479], [1.533, 2.192, 10.689], [9.073, 8.654, 8.335], [2.257, 4.121, 12.355], [1.697, 5.619, 12.146], [8.253, 5.608, 12.239], [8.003, 10.094, 11.308], [2.144, 6.084, 18.469], [9.291, 8.666, 13.083], [6.074, 7.427, 10.832], [5.195, 1.43, 17.147], [0.719, 6.057, 13.423], [10.16, 4.942, 9.806], [6.342, 1.71, 7.726], [2.511, 9.424, 8.549], [1.383, 8.343, 6.04], [6.64, 3.588, 11.25], [2.467, 2.821, 7.487], [5.47, 8.047, 7.419], [5.261, 2.635, 6.91], [5.544, 5.004, 14.331], [9.355, 0.16, 6.676], [1.267, 4.969, 6.69], [10.402, 2.577, 6.601], [9.43, 6.233, 9.076], [3.481, 10.419, 5.891], [10.253, 1.352, 8.85], [1.784, 10.311, 9.652], [5.298, 6.591, 9.682], [2.72, 5.62, 6.37], [8.724, 3.378, 14.643], [9.883, 2.37, 15.156], [5.931, 1.939, 9.276], [6.505, 9.708, 13.466], [2.679, 2.677, 11.739], [7.583, 8.795, 6.091], [6.082, 9.27, 6.556], [5.649, 2.373, 10.804], [6.497, 10.098, 11.902], [9.001, 7.677, 9.586], [2.229, 6.995, 5.606], [8.432, 3.072, 13.066], [9.071, 9.065, 6.747], [2.196, 9.582, 5.321], [4.81, 3.033, 17.018], [1.453, 8.596, 7.645], [3.56, 4.339, 5.703], [7.571, 7.527, 10.282], [3.37, 10.364, 7.531], [9.999, 8.332, 10.664], [4.518, 7.212, 8.428], [3.714, 2.834, 6.39], [5.068, 8.479, 17.186], [2.405, 6.729, 15.581], [8.097, 4.047, 11.813], [5.927, 6.463, 13.797], [9.383, 4.901, 14.666], [0.693, 0.921, 10.13], [4.104, 2.838, 10.986], [3.457, 1.497, 5.46], [0.278, 9.853, 23.653], [3.782, 2.08, 23.861], [7.353, 6.985, 14.527], [2.337, 5.784, 21.361], [7.55, 1.154, 20.991], [7.281, 0.607, 25.242], [10.423, 4.113, 19.749], [7.277, 9.853, 23.654], [9.942, 7.237, 15.434], [8.949, 2.667, 18.049], [2.24, 0.047, 19.797], [5.529, 7.014, 25.672], [7.19, 4.673, 21.528], [3.78, 0.606, 25.24], [8.804, 4.659, 18.685], [7.123, 9.676, 21.458], [9.066, 7.732, 19.996], [2.029, 8.444, 24.137], [9.03, 3.198, 24.157], [9.028, 4.572, 25.626], [2.031, 1.757, 25.677], [5.73, 9.369, 15.205], [5.53, 8.444, 24.137], [0.548, 10.025, 21.528], [2.233, 2.023, 20.5], [5.907, 1.98, 20.23], [6.382, 9.382, 18.501], [3.979, 4.725, 21.567], [3.731, 9.878, 21.322], [7.279, 5.864, 25.252], [3.779, 5.864, 25.251], [5.414, 8.863, 22.108], [9.029, 7.013, 25.672], [5.528, 9.818, 25.604], [0.022, 1.292, 20.678], [2.027, 4.572, 25.626], [5.531, 3.196, 24.158], [4.421, 5.554, 17.226], [8.278, 5.844, 20.343], [5.548, 10.28, 20.122], [0.279, 5.863, 25.25], [3.52, 8.178, 19.618], [3.778, 4.604, 23.672], [0.28, 0.607, 25.24], [1.818, 1.181, 15.99], [6.401, 1.197, 18.252], [7.406, 8.986, 16.612], [0.278, 4.605, 23.671], [5.529, 4.572, 25.626], [7.28, 4.606, 23.671], [2.09, 8.599, 21.927], [0.28, 2.082, 23.862], [9.032, 9.816, 25.605], [2.028, 7.013, 25.67], [7.09, 3.635, 19.741], [3.78, 7.328, 23.855], [0.278, 7.327, 23.854], [9.03, 8.443, 24.137], [9.029, 3.787, 22.095], [0.363, 8.794, 19.858], [2.031, 3.196, 24.157], [9.03, 1.756, 25.679], [7.279, 7.327, 23.854], [7.282, 2.082, 23.863], [2.089, 0.647, 22.101], [5.629, 3.266, 21.968], [0.296, 4.713, 21.544], [5.532, 1.756, 25.679], [2.031, 9.819, 25.605], [1.939, 3.394, 21.976], [9.007, 8.901, 21.877], [3.775, 9.852, 23.652], [1.854, 2.573, 18.408], [5.659, 0.748, 15.784], [10.434, 0.276, 11.429], [5.612, 8.966, 11.103], [10.167, 4.625, 17.118], [9.246, 6.729, 13.511], [9.261, 6.901, 18.196], [4.101, 1.437, 21.02], [5.951, 4.497, 16.193], [0.032, 6.632, 20.996], [8.258, 7.194, 16.497], [2.819, 1.645, 12.971], [4.864, 7.527, 14.426], [3.029, 4.213, 17.921], [2.041, 0.104, 17.788], [0.801, 5.6, 10.789], [9.16, 1.141, 19.243], [5.535, 5.838, 21.495], [1.492, 9.226, 13.452], [7.39, 3.285, 15.553], [7.304, 5.564, 17.218], [2.878, 6.723, 12.313], [0.089, 0.712, 17.808], [9.166, 3.936, 10.602], [8.345, 9.846, 19.278], [2.023, 8.797, 17.123], [3.396, 7.424, 17.515], [2.848, 7.853, 13.968], [0.333, 2.598, 16.881], [2.212, 0.361, 14.266], [1.815, 7.332, 20.23], [3.724, 9.632, 14.739], [0.699, 5.575, 15.647], [3.964, 0.682, 17.843], [6.966, 8.111, 19.936], [1.911, 4.003, 16.167]]}, "structure_after_r2SCAN": {"cell_angstrom": [10.5, 10.5, 31.0], "elements": "Si O O O O Si O Si O O O O O O O O Si O O O O Si Si O Si Si Si Si O O O O O O O O O Si O O O Si Si O O O Si O Si Si Si Si O O Si O O O O O O O Si Si O O Si Si O Si O O O O O O O Hf O O O O O O Hf Hf Hf Hf Hf Hf Hf O O Hf Hf Hf Hf Hf Hf Hf Hf Hf Hf O O O O O Hf O O O Hf O O Hf O O O O O O O O O O O O O Hf O O Hf O O O O O Hf O O O O O O O O O O Sn O O Sn O Sn O O Sn Sn O Sn O O O O O O O O O Sn Sn Sn Sn Sn O Sn O O O", "tags": "000001100110010111111111100010001000000110111110011101001001010011111110221112121112121112222121111112212212211121221112221222122211222211122112111111111111111111111111111111111111", "positions_angstrom": [[9.438, 1.567, 7.457], [3.667, 6.087, 7.616], [10.252, 8.343, 5.836], [7.912, 2.169, 7.609], [0.241, 3.894, 8.738], [9.436, 9.494, 11.68], [3.64, 3.747, 19.718], [0.986, 3.529, 7.364], [6.335, 0.138, 7.371], [5.844, 6.678, 12.19], [5.843, 1.106, 11.722], [3.45, 8.221, 9.139], [4.907, 9.695, 5.479], [1.493, 2.214, 10.698], [9.073, 8.654, 8.335], [2.258, 4.156, 12.346], [1.641, 5.631, 12.15], [8.189, 5.642, 12.177], [7.989, 10.137, 11.29], [1.996, 6.128, 18.399], [9.212, 8.668, 13.054], [6.056, 7.467, 10.805], [5.038, 1.485, 17.068], [0.624, 6.018, 13.416], [10.144, 4.937, 9.799], [6.342, 1.71, 7.726], [2.511, 9.424, 8.549], [1.383, 8.343, 6.04], [6.585, 3.64, 11.172], [2.467, 2.821, 7.487], [5.47, 8.047, 7.419], [5.261, 2.635, 6.91], [5.424, 5.059, 14.292], [9.355, 0.16, 6.676], [1.267, 4.969, 6.69], [10.402, 2.577, 6.601], [9.43, 6.233, 9.076], [3.481, 10.419, 5.891], [10.253, 1.352, 8.85], [1.792, 10.323, 9.655], [5.298, 6.589, 9.676], [2.72, 5.62, 6.37], [8.583, 3.423, 14.619], [9.751, 2.424, 15.126], [5.906, 1.921, 9.268], [6.454, 9.725, 13.425], [2.648, 2.704, 11.729], [7.583, 8.795, 6.091], [6.082, 9.27, 6.556], [5.613, 2.397, 10.776], [6.476, 10.138, 11.868], [8.993, 7.676, 9.58], [2.229, 6.995, 5.606], [8.301, 3.12, 13.044], [9.071, 9.065, 6.747], [2.196, 9.582, 5.321], [4.655, 3.086, 16.95], [1.453, 8.596, 7.645], [3.56, 4.339, 5.703], [7.56, 7.553, 10.274], [3.37, 10.364, 7.531], [9.98, 8.332, 10.668], [4.518, 7.212, 8.428], [3.714, 2.834, 6.39], [4.92, 8.531, 17.115], [2.287, 6.776, 15.553], [8.032, 4.078, 11.765], [5.82, 6.517, 13.77], [9.228, 4.949, 14.657], [0.69, 0.925, 10.127], [4.063, 2.839, 10.954], [3.457, 1.497, 5.46], [0.11, 9.966, 23.588], [3.614, 2.192, 23.796], [7.246, 7.028, 14.494], [2.181, 5.879, 21.284], [7.377, 1.257, 20.907], [7.113, 0.72, 25.176], [10.275, 4.186, 19.708], [7.108, 9.966, 23.589], [9.834, 7.279, 15.396], [8.802, 2.747, 17.993], [2.084, 0.126, 19.746], [5.36, 7.127, 25.607], [7.03, 4.765, 21.457], [3.612, 0.719, 25.175], [8.667, 4.73, 18.635], [6.958, 9.784, 21.389], [8.903, 7.824, 19.925], [1.861, 8.558, 24.072], [8.862, 3.311, 24.092], [8.859, 4.685, 25.561], [1.862, 1.87, 25.612], [5.636, 9.416, 15.146], [5.361, 8.557, 24.072], [0.378, 10.108, 21.462], [2.06, 2.111, 20.447], [5.723, 2.081, 20.151], [6.19, 9.464, 18.442], [3.825, 4.823, 21.504], [3.568, 9.99, 21.285], [7.11, 5.977, 25.186], [3.61, 5.977, 25.186], [5.251, 8.975, 22.046], [8.86, 7.126, 25.607], [5.36, 9.931, 25.539], [-0.159, 1.367, 20.614], [1.859, 4.685, 25.561], [5.362, 3.309, 24.093], [4.303, 5.612, 17.183], [8.122, 5.935, 20.28], [5.378, 10.383, 20.062], [0.11, 5.976, 25.185], [3.366, 8.224, 19.522], [3.609, 4.717, 23.607], [0.112, 0.72, 25.175], [1.682, 1.217, 15.948], [6.243, 1.268, 18.177], [7.27, 9.033, 16.576], [0.11, 4.718, 23.605], [5.361, 4.685, 25.56], [7.111, 4.719, 23.606], [1.932, 8.695, 21.853], [0.111, 2.195, 23.796], [8.864, 9.93, 25.54], [1.86, 7.126, 25.605], [6.929, 3.728, 19.666], [3.611, 7.44, 23.79], [0.11, 7.44, 23.788], [8.861, 8.556, 24.072], [8.863, 3.886, 22.031], [0.199, 8.879, 19.773], [1.863, 3.309, 24.092], [8.862, 1.869, 25.614], [7.111, 7.44, 23.789], [7.113, 2.195, 23.797], [1.906, 0.746, 22.042], [5.465, 3.36, 21.894], [0.139, 4.814, 21.488], [5.364, 1.869, 25.614], [1.862, 9.932, 25.54], [1.776, 3.494, 21.907], [8.846, 9.005, 21.803], [3.606, 9.965, 23.587], [1.715, 2.646, 18.358], [5.515, 0.79, 15.718], [10.424, 0.274, 11.42], [5.601, 9.015, 11.042], [10.066, 4.683, 17.093], [9.149, 6.741, 13.478], [9.131, 6.974, 18.138], [3.932, 1.533, 20.973], [5.819, 4.552, 16.151], [-0.127, 6.729, 20.928], [8.144, 7.263, 16.442], [2.784, 1.678, 12.968], [4.753, 7.578, 14.392], [2.897, 4.277, 17.855], [1.884, 0.149, 17.744], [0.77, 5.6, 10.786], [8.991, 1.218, 19.176], [5.373, 5.928, 21.428], [1.346, 9.264, 13.48], [7.247, 3.322, 15.526], [7.183, 5.628, 17.152], [2.772, 6.785, 12.319], [-0.062, 0.783, 17.766], [9.148, 3.938, 10.6], [8.17, 9.932, 19.213], [1.897, 8.854, 17.047], [3.256, 7.473, 17.472], [2.733, 7.909, 13.961], [0.205, 2.657, 16.84], [2.102, 0.407, 14.231], [1.653, 7.419, 20.154], [3.628, 9.688, 14.655], [0.581, 5.619, 15.608], [3.822, 0.723, 17.779], [6.796, 8.209, 19.875], [1.794, 4.047, 16.099]]}, "run_times": ["melt and quench of 2 cells with the learned potential PET-MAD, 64 runs (180 atoms): 2,368 to 6,278 s each on 4 vCPUs (AMD EPYC, Intel Xeon).", "r²SCAN relaxation, 126 runs (180 atoms): 95 to 953 s each on 16 vCPUs (AMD EPYC, Intel Xeon).", "HSE06 single point, 4 runs (180 atoms): 495 to 912 s each on 16 vCPUs (AMD EPYC, Intel Xeon)."]}